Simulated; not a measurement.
{"material": "amorphous SiO₂/largely crystalline HfO₂ with an oxide layer of 50% Ge and 50% In", "family": "dipole layers between amorphous silica and largely crystalline hafnia", "design": {"dopant": "In", "codopant": "Ge", "share": 50}, "added_cations_1e14_per_cm2": {"Ge": 3.63, "In": 3.63}, "method": "Learned potentials made this structure. NEP89 quenched the two films, and PET-MAD relaxed them, and then, with every mass set to 25 u, melted the middle of the stack at 5000 K, held it at 3200 K for 4.5 ps, cooled it to 1400 K in 9 ps and then to 100 K, and relaxed it. r²SCAN at 500 eV (PAW, Γ point, dipole correction) then relaxed it for up to 12 steps, towards 0.12 eV/Å. Atoms tagged 0 stayed where the potentials put them, and those tagged 2 moved as one body. The undoped stacks' and crystalline oxides' values were calculated beforehand in the DFT code, with the same PAW files. A threshold shift is the vacuum step of a blank, which is the same stack with a layer of HfO₂, less this stack's.", "check_against_measurements": "This method missed its check: for six elements, differences between mean shifts were 0.32 V off, where 0.25 was allowed and predicting no change gives 0.44. That supports a large change's direction, and not its size. The other quantities are unchecked. No measured shift was compared for Ge. No measured shift was compared for In.", "limits": "There is no silicon channel, gate metal or fixed charge, and the layer was put at the interface by hand. The potentials have no explicit long-range electrostatics. PET-MAD's energies favour large dipoles more than r²SCAN's do, so it probably exaggerates differences between layers. The slab's free faces can set its gap. The melt's height is fixed by an assumed volume for each oxide, which the added thickness mostly repeats.", "note": "This is one small glass. Its step scatters from glass to glass by 0.6 to 1.2 V, depending on the layer, so only the mean of many is a prediction. A state's shares are as the DFT code divides it among the atoms, and another division would give other shares.", "zero_of_the_shifts": "The blank only adds HfO₂ to HfO₂, which should shift nothing, yet its vacuum step lies 0.26 ± 0.05 V from that of the stack with no layer, for an unknown cause. So the zero of these shifts is unsure by about that much, and those from the blank were mostly more negative than the measured ones. This layer's mean shift is negative from the blank and positive from the stack with no layer, so the calculation doesn't show which way it moves a threshold.", "threshold_shift_of_all_cells_V": {"mean": -0.031, "standard_error": 0.067, "cells": 126, "mean_from_the_stack_with_no_layer": 0.234}, "r2SCAN": {"vacuum_step_hafnia_less_silica_eV": -1.087, "slab_gap_eV": 2.925, "highest_filled_state_shares": {"O": 0.96, "Si": 0.0, "Hf": 0.01, "In": 0.01, "Ge": 0.02}, "lowest_empty_state_shares": {"O": 0.5, "Si": 0.02, "Hf": 0.02, "In": 0.42, "Ge": 0.04}, "threshold_shift_V": 0.319, "largest_force_left_eV_per_angstrom": 0.267, "dopants": {"Ge": {"effective_coordination_number": 3.93, "oxygen_bond_angstrom": 1.751, "share_of_its_oxygens_on_Si": 0.44, "share_of_its_oxygens_on_Hf": 0.44}, "In": {"effective_coordination_number": 4.46, "oxygen_bond_angstrom": 2.116, "share_of_its_oxygens_on_Si": 0.38, "share_of_its_oxygens_on_Hf": 0.5}}, "Si_O_Si_bridges": 41, "oxygens_on_one_Si": 14, "O_O_bonds": 0}, "structure_from_the_learned_potentials": {"cell_angstrom": [10.5, 10.5, 29.0], "elements": "O Si Si O O Si Si O O Si O O O O O O Si Si O O O O O Si O O O O O Si O O Si Si Si O O O O O Si O Si O O Si O Si O O O O O O Si Si Si O Si O Si O O O O O Si Si Si O O O O O Hf O O O O O Hf O Hf O Hf O O O O Hf O O O O O Hf O Hf Hf O Hf O O Hf Hf O O O O Hf O O Hf O O Hf Hf O Hf Hf O Hf Hf O O O Hf O O O O Hf O Hf O O Hf Hf O O O O O O O In O Ge O Ge O O In O O In O O Ge O Ge In O O O O", "tags": "1000100101101101111100110000111110100111001011001001100111001011001001112222122121212212112222211222212112121122122112121111112121122112221111111111111111111111111111", "positions_angstrom": [[9.028, 4.964, 11.491], [0.858, 0.258, 6.473], [0.683, 7.931, 6.125], [0.767, 7.976, 7.755], [10.24, 8.2, 14.842], [5.648, 7.048, 6.38], [1.409, 3.101, 6.538], [4.168, 6.215, 12.323], [6.904, 7.275, 5.327], [1.315, 1.777, 14.986], [0.07, 9.477, 11.972], [8.52, 2.298, 8.001], [3.183, 4.449, 15.483], [5.31, 0.199, 11.382], [2.857, 6.079, 7.845], [9.766, 3.049, 12.964], [2.547, 6.47, 12.125], [4.965, 1.564, 10.574], [9.007, 7.503, 11.148], [1.912, 9.021, 10.085], [10.346, 3.455, 6.28], [1.143, 9.414, 5.591], [1.715, 2.567, 10.718], [9.329, 9.076, 10.996], [4.306, 6.373, 5.724], [8.108, 4.556, 6.779], [7.948, 8.412, 7.412], [8.141, 2.042, 5.527], [7.92, 9.817, 11.386], [7.634, 2.587, 9.328], [5.79, 0.899, 14.63], [2.167, 6.103, 10.57], [5.289, 6.765, 11.272], [8.178, 8.204, 5.791], [6.363, 9.558, 10.976], [1.36, 10.481, 7.996], [1.685, 6.778, 5.597], [3.778, 1.604, 9.426], [6.361, 9.311, 9.393], [2.332, 8.062, 12.423], [8.206, 0.493, 6.081], [6.148, 6.028, 7.528], [6.795, 7.508, 17.77], [6.993, 0.261, 7.176], [1.741, 5.698, 13.281], [1.668, 9.328, 11.677], [1.627, 2.932, 8.125], [8.802, 3.104, 6.604], [9.9, 9.398, 9.504], [5.395, 8.51, 7.109], [6.852, 3.969, 9.03], [8.732, 2.572, 10.502], [4.592, 6.601, 9.806], [9.749, 0.4, 6.595], [2.838, 5.842, 6.251], [2.64, 2.797, 9.383], [8.265, 6.146, 10.72], [6.726, 6.056, 11.245], [6.639, 9.308, 7.844], [1.596, 1.596, 5.905], [8.633, 3.406, 11.899], [2.412, 4.269, 5.965], [5.594, 8.313, 11.673], [6.36, 1.698, 9.764], [9.667, 7.594, 5.602], [8.064, 9.692, 5.086], [3.264, 5.759, 9.382], [0.899, 9.18, 8.846], [7.376, 5.182, 8.096], [8.332, 6.041, 9.094], [7.721, 2.361, 15.921], [3.512, 4.164, 9.456], [4.663, 6.555, 22.102], [4.333, 8.305, 23.913], [3.184, 10.055, 23.488], [7.142, 4.805, 23.867], [5.678, 4.629, 20.113], [9.586, 8.308, 23.911], [7.184, 10.059, 21.908], [5.168, 7.184, 17.806], [0.52, 1.305, 22.381], [1.646, 3.466, 17.848], [5.777, 4.804, 22.389], [8.655, 10.183, 19.676], [3.187, 3.055, 23.485], [1.889, 4.811, 23.864], [8.326, 10.189, 15.452], [7.19, 6.549, 21.906], [3.048, 5.175, 19.678], [10.43, 10.127, 18.969], [4.66, 3.055, 22.094], [4.659, 10.058, 22.103], [9.912, 6.559, 22.098], [1.888, 1.305, 23.854], [9.585, 4.811, 23.914], [2.965, 0.116, 19.982], [6.671, 1.34, 18.183], [8.44, 6.556, 23.491], [5.775, 1.308, 22.392], [9.583, 1.301, 23.909], [8.439, 3.056, 23.496], [5.036, 9.743, 16.399], [1.935, 3.059, 21.901], [5.454, 2.762, 19.187], [3.59, 8.742, 17.549], [7.19, 3.056, 21.909], [3.522, 2.078, 19.709], [9.911, 3.059, 22.105], [2.147, 7.147, 17.494], [1.978, 3.422, 19.774], [9.905, 10.056, 22.092], [7.144, 8.305, 23.859], [9.749, 6.948, 16.276], [1.935, 10.052, 21.9], [1.939, 6.555, 21.901], [8.935, 5.481, 19.549], [4.867, 6.529, 19.781], [4.329, 1.31, 23.913], [6.701, 10.085, 19.671], [3.187, 6.554, 23.489], [0.432, 4.884, 20.231], [6.754, 0.419, 16.388], [1.565, 6.748, 19.392], [6.433, 7.609, 14.082], [2.587, 1.721, 15.99], [2.075, 9.958, 18.343], [0.526, 4.81, 22.386], [3.297, 7.822, 19.646], [1.892, 8.307, 23.858], [7.578, 6.895, 16.468], [0.574, 8.367, 20.168], [8.438, 10.055, 23.49], [7.141, 1.31, 23.868], [9.337, 2.724, 16.947], [5.867, 8.249, 20.336], [4.332, 4.801, 23.908], [0.524, 8.309, 22.383], [5.773, 8.307, 22.389], [7.323, 6.575, 18.996], [8.718, 3.951, 18.43], [5.838, 1.248, 20.422], [7.071, 9.087, 17.837], [10.123, 8.938, 17.239], [1.873, 2.409, 13.581], [4.572, 3.163, 17.493], [6.438, 2.861, 14.276], [0.66, 0.311, 14.897], [9.98, 9.746, 15.626], [1.0, 1.214, 20.125], [7.056, 6.164, 14.788], [0.219, 2.903, 15.468], [8.776, 5.768, 14.65], [2.474, 6.327, 15.45], [7.133, 3.226, 12.431], [4.247, 2.398, 11.826], [0.051, 4.61, 13.948], [9.95, 1.062, 17.584], [2.48, 0.135, 12.158], [2.557, 1.883, 12.094], [10.058, 6.47, 18.342], [3.016, 3.278, 16.711], [5.017, 9.048, 14.457], [4.548, 10.016, 18.938], [0.542, 5.59, 15.746], [6.035, 4.802, 14.881], [3.375, 8.153, 15.407]]}, "structure_after_r2SCAN": {"cell_angstrom": [10.5, 10.5, 29.0], "elements": "O Si Si O O Si Si O O Si O O O O O O Si Si O O O O O Si O O O O O Si O O Si Si Si O O O O O Si O Si O O Si O Si O O O O O O Si Si Si O Si O Si O O O O O Si Si Si O O O O O Hf O O O O O Hf O Hf O Hf O O O O Hf O O O O O Hf O Hf Hf O Hf O O Hf Hf O O O O Hf O O Hf O O Hf Hf O Hf Hf O Hf Hf O O O Hf O O O O Hf O Hf O O Hf Hf O O O O O O O In O Ge O Ge O O In O O In O O Ge O Ge In O O O O", "tags": "1000100101101101111100110000111110100111001011001001100111001011001001112222122121212212112222211222212112121122122112121111112121122112221111111111111111111111111111", "positions_angstrom": [[9.093, 4.913, 11.457], [0.858, 0.258, 6.473], [0.683, 7.931, 6.125], [0.767, 7.976, 7.755], [11.025, 7.738, 14.79], [5.648, 7.048, 6.38], [1.409, 3.101, 6.538], [4.289, 6.209, 12.307], [6.904, 7.275, 5.327], [1.686, 1.485, 15.054], [0.113, 9.406, 11.99], [8.52, 2.298, 8.001], [4.024, 4.053, 15.338], [5.294, 0.113, 11.288], [2.857, 6.079, 7.845], [9.879, 2.878, 12.887], [2.652, 6.389, 12.12], [4.981, 1.512, 10.529], [9.036, 7.482, 11.11], [1.915, 8.96, 10.071], [10.346, 3.455, 6.28], [1.143, 9.414, 5.591], [1.786, 2.582, 10.73], [9.37, 9.053, 11.004], [4.306, 6.373, 5.724], [8.108, 4.556, 6.779], [7.948, 8.412, 7.412], [8.141, 2.042, 5.527], [7.974, 9.825, 11.394], [7.648, 2.592, 9.33], [6.395, 0.302, 14.435], [2.242, 6.05, 10.567], [5.386, 6.736, 11.245], [8.178, 8.204, 5.791], [6.433, 9.536, 10.976], [1.36, 10.481, 7.996], [1.685, 6.778, 5.597], [3.794, 1.588, 9.384], [6.416, 9.216, 9.407], [2.353, 7.965, 12.409], [8.206, 0.493, 6.081], [6.148, 6.028, 7.528], [7.539, 7.083, 17.718], [6.993, 0.261, 7.176], [2.048, 5.429, 13.245], [1.707, 9.244, 11.673], [1.627, 2.932, 8.125], [8.802, 3.104, 6.604], [9.914, 9.417, 9.515], [5.395, 8.51, 7.109], [6.852, 3.969, 9.03], [8.78, 2.546, 10.46], [4.63, 6.634, 9.798], [9.749, 0.4, 6.595], [2.838, 5.842, 6.251], [2.672, 2.801, 9.364], [8.345, 6.099, 10.685], [6.788, 6.002, 11.128], [6.639, 9.308, 7.844], [1.596, 1.596, 5.905], [8.743, 3.354, 11.875], [2.412, 4.269, 5.965], [5.764, 8.264, 11.784], [6.39, 1.676, 9.759], [9.667, 7.594, 5.602], [8.064, 9.692, 5.086], [3.318, 5.754, 9.366], [0.899, 9.18, 8.846], [7.376, 5.182, 8.096], [8.396, 6.003, 9.056], [8.251, 1.741, 15.674], [3.575, 4.153, 9.406], [5.547, 6.099, 22.005], [5.217, 7.848, 23.816], [4.068, 9.599, 23.39], [8.025, 4.349, 23.769], [6.484, 4.14, 19.954], [10.47, 7.852, 23.813], [8.068, 9.602, 21.81], [5.932, 6.715, 17.751], [1.404, 0.849, 22.283], [2.622, 3.118, 17.758], [6.661, 4.348, 22.291], [9.486, 9.574, 19.6], [4.071, 2.598, 23.387], [2.773, 4.354, 23.766], [8.974, 9.597, 15.401], [8.074, 6.093, 21.808], [3.869, 4.738, 19.627], [11.25, 9.649, 18.879], [5.544, 2.599, 21.997], [5.543, 9.601, 22.005], [10.795, 6.102, 22.0], [2.772, 0.849, 23.756], [10.469, 4.354, 23.816], [3.816, -0.342, 19.858], [7.743, 0.975, 18.018], [9.324, 6.099, 23.393], [6.659, 0.851, 22.294], [10.467, 0.845, 23.811], [9.322, 2.6, 23.398], [5.745, 9.188, 16.274], [2.819, 2.603, 21.803], [6.294, 2.298, 19.017], [4.349, 8.236, 17.439], [8.074, 2.599, 21.812], [4.388, 1.645, 19.596], [10.795, 2.603, 22.008], [2.933, 6.647, 17.409], [2.776, 2.918, 19.666], [10.788, 9.599, 21.995], [8.028, 7.848, 23.762], [10.466, 6.495, 16.228], [2.819, 9.596, 21.803], [2.823, 6.098, 21.803], [9.698, 5.075, 19.533], [5.604, 6.051, 19.718], [5.213, 0.853, 23.816], [7.54, 9.598, 19.619], [4.071, 6.098, 23.391], [1.25, 4.401, 20.127], [7.397, -0.12, 16.246], [2.361, 6.254, 19.298], [6.91, 7.014, 13.989], [3.129, 1.399, 15.78], [2.891, 9.505, 18.245], [1.41, 4.353, 22.289], [4.084, 7.391, 19.546], [2.776, 7.851, 23.76], [8.295, 6.532, 16.39], [1.425, 7.896, 20.086], [9.322, 9.598, 23.392], [8.025, 0.853, 23.771], [9.574, 2.079, 17.096], [6.679, 7.797, 20.251], [5.215, 4.345, 23.81], [1.408, 7.852, 22.285], [6.657, 7.85, 22.291], [8.132, 6.168, 18.917], [9.31, 3.522, 18.47], [6.759, 0.842, 20.283], [7.788, 8.668, 17.769], [10.885, 8.498, 17.168], [1.986, 2.313, 13.615], [5.418, 2.449, 17.225], [6.898, 2.397, 14.251], [1.187, -0.028, 14.822], [10.662, 9.265, 15.548], [1.866, 0.796, 20.032], [7.705, 5.719, 14.792], [0.526, 2.467, 15.647], [9.445, 5.456, 14.579], [3.111, 5.866, 15.316], [7.239, 3.168, 12.423], [4.301, 2.325, 11.8], [0.513, 4.128, 13.996], [10.699, 0.618, 17.611], [2.507, 0.082, 12.084], [2.617, 1.82, 12.071], [10.818, 6.014, 18.293], [3.848, 2.836, 16.53], [5.618, 8.619, 14.269], [5.394, 9.608, 18.82], [1.224, 5.1, 15.742], [6.911, 4.267, 15.206], [4.033, 7.691, 15.3]]}, "run_times": ["melt and quench of 2 cells with the learned potential PET-MAD, 64 runs (166 atoms): 2,093 to 8,731 s each on 4 vCPUs (AMD EPYC, Intel Xeon).", "r²SCAN relaxation, 128 runs (166 atoms): 123 to 1,197 s each on 16 vCPUs (AMD EPYC, Intel Xeon).", "HSE06 single point, 4 runs (166 atoms): 577 to 977 s each on 16 vCPUs (AMD EPYC, Intel Xeon)."]}